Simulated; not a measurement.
{"formula": "Ca2Zn4In3Al", "space_group": "P-4m2", "property": "electric field gradients and quadrupole couplings", "method": {"name": "r²SCAN", "program": "dft", "known_error": "In our tests on 74 crystals, 83 quadrupole couplings of various elements lay typically 10% from the measured ones, and within 25% four times in five, though small ones can be far off."}, "notes": ["The gradients are for atoms at rest. Vzz is the tensor's principal value of largest size. A coupling is the size of eQVzz/h, for the isotope's tabulated quadrupole moment Q (Stone, IAEA, INDC(NDS)-0833, 2021). A site's number counts its element's sites in the structure's order.", "Spin–orbit coupling is left out, which can move the gradients at and beside In. In our tests it moved some heavy elements' by next to nothing, and Bi's in Bi₂Se₃ by over half."], "structure": {"cell": {"a": 4.287, "c": 11.758}, "sites": [["Ca", "2g", 0, 0.5, 0.2562], ["Zn", "1a", 0, 0, 0], ["Zn", "1b", 0.5, 0.5, 0], ["Zn", "2g", 0, 0.5, 0.6379], ["In", "1c", 0.5, 0.5, 0.5], ["In", "2g", 0, 0.5, 0.8601], ["Al", "1d", 0, 0, 0.5]], "relaxed_in": "r²SCAN", "starting_structure": "a calculated one from the Alexandria database"}, "values": {"sites": {"Ca": {"Vzz_1e21_V_per_m2": 1.14, "asymmetry": 0.15, "isotope": "43Ca", "quadrupole_coupling_size_MHz": 1.13, "highest_NQR_line_MHz": 0.241}, "Zn1": {"Vzz_1e21_V_per_m2": -2.05, "asymmetry": 0.0, "isotope": "67Zn", "quadrupole_coupling_size_MHz": 6.04, "highest_NQR_line_MHz": 1.81}, "Zn2": {"Vzz_1e21_V_per_m2": -2.01, "asymmetry": 0.0, "isotope": "67Zn", "quadrupole_coupling_size_MHz": 5.92, "highest_NQR_line_MHz": 1.78}, "Zn3": {"Vzz_1e21_V_per_m2": -2.03, "asymmetry": 0.25, "isotope": "67Zn", "quadrupole_coupling_size_MHz": 6.0, "highest_NQR_line_MHz": 1.78}, "In1": {"Vzz_1e21_V_per_m2": -5.52, "asymmetry": 0.0, "isotope": "115In", "quadrupole_coupling_size_MHz": 103, "highest_NQR_line_MHz": 17.2}, "In2": {"Vzz_1e21_V_per_m2": -6.31, "asymmetry": 0.02, "isotope": "115In", "quadrupole_coupling_size_MHz": 118, "highest_NQR_line_MHz": 19.6}, "Al": {"Vzz_1e21_V_per_m2": -1.45, "asymmetry": 0.0, "Vzz_axis": "along c", "isotope": "27Al", "quadrupole_coupling_size_MHz": 5.15, "highest_NQR_line_MHz": 1.55}}}, "ground_state": {"method": "r²SCAN", "program": "dft", "energy_above_hull_meV_per_atom": 75, "magnetic_order": "none"}, "notes_on_the_results": {"notes": ["By Löwdin's projections, Al's p orbital along the axis of Vzz holds 1.07 electrons, and the two across it 0.79 each on average. These counts move charge from anions to cations, so they compare only between sites with like neighbours, and to about 0.03 electron. In our tests such counts followed large changes of a gradient, but not always those of about 10%.", "At Ca, Zn1, Zn2, Zn3, In1 and In2, a coarser mesh of k-points may change the gradient by up to a quarter, or by 0.04 × 10²¹ V/m² where it is small."]}, "run_times": {"this_property": ["r²SCAN single point with electric field gradients (10 atoms, 1,960 k-points): 36 s on 16 vCPUs (AMD EPYC).", "r²SCAN single point with electric field gradients (10 atoms, 864 k-points): 41 s on 4 vCPUs (AMD EPYC).", "r²SCAN single point (10 atoms, 384 k-points): 27 s on 4 vCPUs (AMD EPYC).", "Together these used 14 vCPU-minutes."]}}